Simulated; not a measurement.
{"formula": "BaPdGa", "space_group": "Pbcm", "property": "electric field gradients and quadrupole couplings", "method": {"name": "r²SCAN", "program": "our DFT code", "known_error": "In our tests on 74 crystals, 83 quadrupole couplings of various elements lay typically 10% from the measured ones, and within 25% four times in five, though small ones can be far off."}, "notes": ["The gradients are for atoms at rest. Vzz is the tensor's principal value of largest size. A coupling is the size of eQVzz/h, for the isotope's tabulated quadrupole moment Q (Stone, IAEA, INDC(NDS)-0833, 2021).", "The gradient at Pd is what is left of large parts that cancel. In our repeats of gradients over 0.3 × 10²¹ V/m² that passed our other checks, our DFT code's and VASP's sizes differed by over a quarter at 3 of 36 sites of Pd and 12 of 55 of Pt."], "caution": "Some of these results are doubtful; see the notes after them.", "structure": {"cell": {"a": 6.358, "b": 7.953, "c": 5.884}, "sites": [["Ba", "4d", 0.1476, 0.0826, 0.25], ["Pd", "4d", 0.3791, 0.4787, 0.25], ["Ga", "4c", 0.5872, 0.25, 0]], "relaxed_in": "r²SCAN", "starting_structure": "a guess, made by putting other elements into a structure that a learned potential had relaxed, and scaling its cell"}, "values": {"sites": {"Ba": {"Vzz_1e21_V_per_m2": -11.6, "asymmetry": 0.06, "isotope": "137Ba", "quadrupole_coupling_size_MHz": 66.4, "highest_NQR_line_MHz": 33.2}, "Pd": {"Vzz_1e21_V_per_m2": 10.1, "asymmetry": 0.25, "isotope": "105Pd", "quadrupole_coupling_size_MHz": 161, "highest_NQR_line_MHz": 47.6}, "Ga": {"Vzz_1e21_V_per_m2": -6.26, "asymmetry": 0.47, "Vzz_axis": "at 25° to its shortest bond (to Pd)", "isotope": "69Ga", "quadrupole_coupling_size_MHz": 25.9, "highest_NQR_line_MHz": 13.4}}}, "ground_state": {"method": "r²SCAN", "program": "our DFT code", "energy_above_hull_meV_per_atom": 83, "magnetic_order": "none"}, "notes_on_the_results": {"notes": ["By Löwdin's projections, Ga's p orbital along the axis of Vzz holds 0.80 electrons, and the two across it 0.69 each on average. These counts move charge from anions to cations, so they compare only between sites with like neighbours, and to about 0.03 electron. In our tests an imbalance of under 0.2 electron followed the gradient poorly.", "At Ba and Pd, a coarser mesh of k-points may change the gradient by up to a quarter, or by 0.04 × 10²¹ V/m² where it is small.", "The remaining notes are on the crystal's structure and ground state.", "The crystal lies 83 meV per atom above another structure of this formula, one from Alexandria in space group P2_13."]}, "run_times": {"this_property": ["Our DFT code, r²SCAN single point with electric field gradients, 2 runs (12 atoms): 10 s (300 k-points) and 33 s (672 k-points) on 16 vCPUs (Intel Xeon).", "Our DFT code, r²SCAN single point (12 atoms, 300 k-points): 22 s on 16 vCPUs (Intel Xeon).", "Together these used 17 vCPU-minutes."]}}